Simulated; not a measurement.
{"formula": "Y4MgZn3", "space_group": "Pmmm", "property": "orbital make-up of the electronic states", "method": {"name": "r²SCAN, with Löwdin's projections of the states", "program": "our DFT code", "known_error": "In our tests on 61 crystals, our DFT code and VASP agreed within 0.05 eV on a centre and 1 point on a share nine times in ten, but another choice of orbitals often changes a share by 10 to 60% of itself, and typically moves a centre by 0.1 eV, or by 0.3 for an early metal's d and 0.7 for a metal's p."}, "notes": ["Our DFT code projects the states on free atoms' orbitals, made orthogonal by Löwdin's method, and our own script averages over energy, so counts and shares are approximate.", "A shell's centre is the mean energy of the middle 80% of its filled states, over all its element's atoms, and its marks are the means around their 10% and 90% points. Its count includes its share of the bonds, so a formally empty shell has one too.", "In our tests against measurement (in arXiv:1505.05245 and arXiv:2007.11150), r²SCAN put the d states of Zn and Cd 1.6 to 3.2 eV too high.", "Energies are from the Fermi level, and states are counted down to −17 eV. A shell may have gaps between its marks, so its centre is a mean and needn't be a level. Weight in a distant band can pull a mark far out, and the centre too.", "Densities of states are of both spins, and are converged to about 5%, except beside narrow peaks and in dips. Those at the Fermi level are averaged over about 0.1 eV, so beside a steep edge they take in its tail.", "The rest of the states lies in shells that aren't named, such as most elements' outer s, or in no orbital, as between the atoms. Most metals' empty p shells aren't projected on, so their neighbours' counts and shares take in part of that weight.", "The d shell of Y is wide enough to take in part of the neighbours' states, so its weight in the filled states and at the Fermi level can be too high."], "structure": {"cell": {"a": 3.631, "b": 5.124, "c": 10.224}, "sites": [["Y", "1a", 0, 0, 0], ["Y", "1c", 0, 0, 0.5], ["Y", "2r", 0, 0.5, 0.2627], ["Mg", "1f", 0.5, 0.5, 0], ["Zn", "1h", 0.5, 0.5, 0.5], ["Zn", "2s", 0.5, 0, 0.2418]], "relaxed_in": "r²SCAN", "starting_structure": "a calculated one from the Alexandria database"}, "values": {"filled_shells": {"Y 4d": {"electrons_per_atom": 2.5, "centre_eV": -1.52, "lower_mark_eV": -4.2, "upper_mark_eV": -0.2}, "Zn 3d": {"electrons_per_atom": 9.9, "centre_eV": -7.09, "lower_mark_eV": -7.2, "upper_mark_eV": -7.0}}, "states_at_the_fermi_level_per_eV_per_atom": 0.96, "mean_states_per_eV_per_atom_in_ranges_from_the_fermi_level": {"−1.5 to 0 eV": 0.74, "−0.3 to 0 eV": 0.9, "0 to 0.3 eV": 0.88, "0 to 1.5 eV": 0.7}, "shares_at_the_fermi_level_percent": {"Y 4d": 77, "Zn 3d": 1, "the rest": 22}, "states_at_the_fermi_level_per_eV_per_atom_of_its_element": {"Y 4d": 1.48, "Zn 3d": 0.022}}, "ground_state": {"method": "r²SCAN", "program": "our DFT code", "energy_above_hull_meV_per_atom": 16, "magnetic_order": "none"}, "notes_on_the_results": {"notes": ["Within 1.5 eV of the Fermi level the density of states, per eV and atom and averaged over about 0.1 eV, is highest (1.24) at the upper end of that range. Within 1.5 eV of the Fermi level it is lowest (0.26) at +0.90 eV."]}, "run_times": {"this_property": ["Our DFT code, r²SCAN single point with density of states (8 atoms, 280 k-points, 1,638-point k-mesh for the density of states): 21 s on 16 vCPUs (AMD EPYC)."]}}